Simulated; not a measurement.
{"formula": "Mg2TaN3", "space_group": "Cmc2_1", "property": "Seebeck coefficient against doping and temperature", "of": {"carriers": "holes"}, "method": {"name": "Boltzmann equation at a constant relaxation time, on r²SCAN's bands with spin–orbit coupling", "program": "The DFT code and BoltzTraP2 26.3.1", "known_error": "In our only tests with gaps over 1 eV in r²SCAN, on three oxides and TiCoSb, whose gaps reach 2.2 eV, it fell short of all 14 measured coefficients, typically by a third."}, "notes": ["BoltzTraP2 interpolated the bands from 294 k-points that symmetry leaves distinct, and misses further points near the edges by about 2 meV.", "Each mass is that of one parabolic band with as many holes and the same conductivity or Seebeck coefficient.", "The values without an axis are for grains of all orientations side by side.", "While one sign of carrier conducts, the coefficient depends on how the relaxation time changes with energy, and not on its length. The second set of values has scattering in proportion to the density of states, which in doped crystals missed measurements by more, nearly always falling short, and sometimes had the wrong sign.", "Doping only moves the Fermi level in the static crystal's bands, which is crude at 10²¹ per cm³. Phonon drag and polarons are left out, and whether the crystal can be so doped or so heated isn't calculated.", "The remaining notes are on the crystal's structure and ground state.", "The gap in r²SCAN is typically 20 to 30% too narrow, by our tests."], "caution": "Some of these results are doubtful; see the notes after them.", "values": {"net_doping_per_cm3": [1e+18, 1e+19, 1e+20, 1e+21], "seebeck_coefficient_microvolt_per_K": {"300 K": [695, 497, 302, 126], "600 K": [782, 584, 387, 196], "900 K": [829, 631, 433, 238]}, "seebeck_coefficient_with_scattering_by_density_of_states_microvolt_per_K": {"300 K": [642, 444, 250, 79], "600 K": [724, 526, 328, 138], "900 K": [777, 578, 380, 187]}, "seebeck_coefficient_by_axis_microvolt_per_K": {"a": {"300 K": [715, 517, 321, 148], "600 K": [811, 613, 415, 223], "900 K": [853, 655, 456, 260]}, "b": {"300 K": [704, 506, 310, 131], "600 K": [786, 587, 389, 197], "900 K": [828, 630, 432, 236]}, "c": {"300 K": [690, 492, 296, 120], "600 K": [775, 577, 379, 188], "900 K": [823, 625, 427, 233]}}, "conductivity_over_relaxation_time_1e18_per_ohm_m_s": {"300 K": [0.016, 0.16, 1.5, 14], "600 K": [0.012, 0.12, 1.2, 11], "900 K": [0.0096, 0.096, 0.95, 9.0]}, "conductivity_over_relaxation_time_by_axis_1e18_per_ohm_m_s": {"a": {"300 K": [0.0057, 0.057, 0.57, 6.0], "600 K": [0.0056, 0.056, 0.56, 5.5], "900 K": [0.0049, 0.049, 0.49, 4.8]}, "b": {"300 K": [0.0085, 0.085, 0.85, 8.4], "600 K": [0.0072, 0.072, 0.71, 6.7], "900 K": [0.0056, 0.056, 0.56, 5.2]}, "c": {"300 K": [0.032, 0.32, 3.2, 29], "600 K": [0.024, 0.24, 2.4, 22], "900 K": [0.018, 0.18, 1.8, 17]}}, "fermi_level_below_the_valence_band_top_eV": {"300 K": [-0.15, -0.09, -0.02, 0.06], "600 K": [-0.35, -0.23, -0.11, 0.02], "900 K": [-0.59, -0.41, -0.23, -0.04]}, "conductivity_mass_in_electron_masses": {"300 K": [1.8, 1.8, 1.8, 2.0], "600 K": [2.3, 2.3, 2.3, 2.5], "900 K": [2.9, 2.9, 3.0, 3.1]}, "seebeck_mass_in_electron_masses": {"300 K": [4.8, 4.8, 4.8, 4.8], "600 K": [4.7, 4.7, 4.7, 4.6], "900 K": [4.5, 4.5, 4.5, 4.4]}, "highest_power_factor_over_relaxation_time_1e10_W_per_m_K2_s": {"300 K": 23, "600 K": 44, "900 K": 51}, "doping_at_that_power_factor_per_cm3": {"300 K": 8e+20, "600 K": 1e+21, "900 K": 1e+21}, "seebeck_coefficient_at_that_power_factor_microvolt_per_K": {"300 K": 144, "600 K": 196, "900 K": 238}, "gap_of_these_bands_eV": 3.37}, "structure": {"cell": {"a": 10.123, "b": 5.94, "c": 5.259}, "sites": [["Mg", "8b", 0.1696, 0.1612, 0], ["Ta", "4a", 0, 0.3321, 0.4995], ["N", "4a", 0, 0.3498, 0.876], ["N", "8b", 0.1557, 0.176, 0.3994]], "relaxed_in": "r²SCAN", "starting_structure": "a calculated one from the Materials Project"}, "ground_state": {"method": "r²SCAN", "program": "dft", "energy_above_hull_meV_per_atom": 53, "magnetic_order": "none"}, "notes_on_the_results": {"notes": ["The bands have a gap of 3.37 eV, against a gap of 3.42 eV without spin–orbit coupling.", "Within 0.3 eV of their top, the valence bands have maxima at the zone-boundary point k = (0, 0, 0.5) (one valley, shared by 2 bands), at the zone-boundary point k = (1, 0, 0) (one valley, 0.13 eV lower), at the zone-boundary point k = (1, 0, 0) (one valley, 0.21 eV lower), at a point near k = (0.4, 0.49, 0.33) (4 valleys, in one spin–orbit branch, 0.24 eV lower) and further off at other points. Here k is in the reciprocal axes of the conventional cell. Valleys with a barrier of under 15 meV between them count as one. Where the coupling parts the spins, a valley that is named for a point may lie beside it.", "The highest power factor is sought among the dopings of 10¹⁷ to 10²¹ per cm³ that give the coefficient the carriers' own sign, and leave the Fermi level within 0.5 eV of the gap. At 600 and 900 K it is still rising at one of those limits.", "The remaining notes are on the crystal's structure and ground state.", "The crystal lies 53 meV per atom above another structure of this formula, one built by analogy with a form of Mg₂NbN₃, in space group C2/m."]}, "run_times": {"this_property": ["r²SCAN+SOC single point with band energies, 3 runs (12 atoms, 72 k-points): from 19 s (bands at 52 k-points) to 52 s (bands at 207 k-points) on 16 vCPUs (Intel Xeon), summing to 96 s.", "BoltzTraP2, band interpolation and Boltzmann transport (12 atoms, 22 bands, 294 irreducible k-points): 9 s on 4 vCPUs (Intel Xeon).", "BoltzTraP2, band interpolation and search for valleys (12 atoms, 22 bands, 294 irreducible k-points): 3 s on 4 vCPUs (Intel Xeon).", "Together these used 26 vCPU-minutes."]}}